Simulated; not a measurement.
{"formula": "CuMgPdO4", "space_group": "Imma", "property": "a calculation that gave no result", "of": {"calculation": "magnetocrystalline anisotropy", "settings": {"functional": "r2SCAN", "self-consistent": false}}, "method": {"name": "magnetocrystalline anisotropy, for the crystal as relaxed in r²SCAN+U (U = 3 eV on Cu)", "program": "dft"}, "notes": ["The remaining notes are on the crystal's structure and ground state.", "In our tests on ten oxides and oxychlorides of divalent Cu, the gap in r²SCAN with a U missed measured ones by 0.4 eV on average, and was from 1.0 too narrow to 0.4 too wide.", "r²SCAN+U can choose the wrong magnetic order, or give one to a crystal that really has none.", "Where Cu is beyond divalent, the gap and the moments can be false: r²SCAN with a U gave both to LaCuO₃, whose films are paramagnetic metals (Wang et al., arXiv:2504.07369, 2025)."], "structure": {"cell": {"a": 5.764, "b": 5.964, "c": 8.981}, "sites": [["Cu", "4c", 0.25, 0.25, 0.25], ["Mg", "4e", 0, 0.25, 0.6542], ["Pd", "4a", 0, 0, 0], ["O", "8h", 0, 0.0267, 0.2232], ["O", "8i", 0.2308, 0.25, 0.9841]], "relaxed_in": "r²SCAN+U (U = 3 eV on Cu)", "starting_structure": "a calculated one from the Alexandria database"}, "ground_state": {"method": "r²SCAN+U", "program": "dft", "energy_above_hull_meV_per_atom": 23, "magnetic_order": "antiferromagnetic"}, "notes_on_the_results": {"notes": ["The anisotropy is not settled, since the spins' response to spin–orbit coupling comes out unstable. An unstable response may be the method's fault, or the calculated collinear order may be no minimum."]}, "run_times": {"this_calculation": ["r²SCAN single point with force-theorem magnetic anisotropy, stopped by an error, 3 runs (28 atoms, 32 k-points, spin-polarised): 78 s to 2.5 min each on 16 vCPUs (AMD EPYC), summing to 5.6 min."]}}